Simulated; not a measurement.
{"material": "ZrPtAl", "space_group": "P-62m (189)", "method": "Plane-wave PAW DFT in our DFT code, on a perfect, fully ordered crystal, which may really be disordered, or stable only at another pressure or temperature. The main method, r²SCAN, relaxed it at 0 K within its space group, and searched its primitive cell for a lower electronic or magnetic state. Its Fermi surface is in r²SCAN, PBEsol, LAK (the meta-GGA of Lebeda, Aschebrock and Kümmel), HSE06 and r²SCAN with spin–orbit coupling, all from that structure and any moments, with no further search. Spin–orbit coupling is left out unless it's named. The interpolated bands were cut into sheets at a row of energies, for a thermal mean at 295 K, and Chambers's formula was summed over the electrons' semiclassical orbits on them, without magnetic breakdown. Except in any section on phonons, the scattering isn't calculated. Every state is assumed to have either the same mean free path λ or the same relaxation time, whose size then cancels from the weak-field Hall coefficient. In r²SCAN with spin–orbit coupling the sheets are the program's coarser ones, since the run with the usual ones failed. The Hall tensors for assumed scattering in r²SCAN with spin–orbit coupling, at 295 K, and any bands' parts of them, come instead from further runs, in which our own code summed the weak-field limit of Chambers's formula over the sheets' triangles, with no orbits. Those sheets were cut at the usual accuracy, though in r²SCAN with spin–orbit coupling without the program's optional refinement.", "definitions": "The Hall tensor R is that of E = (R B) × J, and is negative for electrons. Its mean is a third of its trace. The Hall density is 1/|eR|, from that mean, and counts the carriers only for a single round pocket. ρλ is the resistivity times an equal path, and its mean is that of the mean conductivity. The Hall mobility is the size of the mean R over the mean resistivity, so in an anisotropic metal it mixes directions. It's left out where the anisotropy is extreme, or puts it above the mobility for every choice of axes. The ballistic conductance is per area of the named plane. x lies along a, y in the plane of a and b, and z at right angles to both.", "tests": "Our tests, as shares of a Hall tensor's largest component (or of 0.5e-10 m³/C, if that is more), for assumed scattering: in the main method, finer meshes and sheets moved about 4,000 metals' tensors at 0 K by a median 0.3%, about one in 100 by over 10%, and the worst by 56%. Our own sum over the triangles stands in for the orbits where the usual sheets failed, where ρλ differs over tenfold between directions, or where the tensors at 0 and 295 K lie very far apart. In PBEsol, VASP with BoltzTraP2 repeated 131 cells of up to 8 atoms within a median 2.5% for equal paths and 5% for equal times, though a tenth were over about 20% off, and the worst 73%. The finer settings moved the mean transverse magnetoresistance at 100 T nm by a median 0.3% of itself and up to 20%, where it's over 0.001%. HSE06's k-mesh is twice as coarse as the others', and neither it nor the phonons' meshes were tested.", "lab_check": "Our Hall coefficients missed their lab check, which was fixed beforehand for equal paths. In 15 nonmagnetic compounds at room temperature, two of them silicides and none an aluminide, the main method's differed from the measured ones by a median 59%, with one sign wrong, and 5 of 14 elements' signs were wrong too. For equal times the compounds' differed by 57%, with no sign wrong. With the phonons' own scattering they differed by 39%, with no sign wrong, in the 14 that gave a value. Most of the measurements are of films or were read off figures, and three doubtful ones were left out. Other studies of three of our worst misses, which we looked for only afterwards, differ from those used by up to tenfold and lie nearer to ours, so these figures may overstate our errors up to twofold.", "doubts": ["Some of these results are doubtful; see the notes after them."], "with_the_phonons'_scattering": "Its phonons weren't calculated, so its stability is unchecked too.", "Hall_coefficient_at_295_K_for_assumed_scattering_1e-10_m3_C": {"r²SCAN": {"equal_mean_free_paths": {"field along a": 5.37, "field along c": 8.47, "mean": 6.4}, "equal_relaxation_times": {"field along a": 5.46, "field along c": 14.6, "mean": 8.51}}, "PBEsol": {"equal_mean_free_paths": {"field along a": 5.11, "field along c": 7.13, "mean": 5.79}, "equal_relaxation_times": {"field along a": 4.94, "field along c": 12.7, "mean": 7.53}}, "LAK": {"equal_mean_free_paths": {"field along a": 5.87, "field along c": 8.26, "mean": 6.67}, "equal_relaxation_times": {"field along a": 5.86, "field along c": 14.9, "mean": 8.87}}, "HSE06": {"equal_mean_free_paths": {"field along a": 5.99, "field along c": 6.29, "mean": 6.09}, "equal_relaxation_times": {"field along a": 5.51, "field along c": 15.2, "mean": 8.73}}, "r²SCAN with spin–orbit coupling": {"equal_mean_free_paths": {"field along a": 4.71, "field along c": 10.9, "mean": 6.79}, "equal_relaxation_times": {"field along a": 4.31, "field along c": 16.8, "mean": 8.48}}}, "its_mean_for_equal_paths": {"sign": "All 5 methods with a value have it positive, though they share that assumption.", "range_across_methods_1e-10_m3_C": 1.0, "as_percent_of_their_mean_size": 16.0}, "from_that_mean": {"r²SCAN": {"sign": "as of holes", "Hall_density_1e22_per_cm3": 0.975, "Hall_density_per_atom": 0.173, "Hall_mobility_for_each_nm_of_path_cm2_V_s": 3.75}, "PBEsol": {"sign": "as of holes", "Hall_density_1e22_per_cm3": 1.08, "Hall_density_per_atom": 0.191, "Hall_mobility_for_each_nm_of_path_cm2_V_s": 3.51}, "LAK": {"sign": "as of holes", "Hall_density_1e22_per_cm3": 0.936, "Hall_density_per_atom": 0.166, "Hall_mobility_for_each_nm_of_path_cm2_V_s": 3.87}, "HSE06": {"sign": "as of holes", "Hall_density_1e22_per_cm3": 1.02, "Hall_density_per_atom": 0.182, "Hall_mobility_for_each_nm_of_path_cm2_V_s": 3.49}, "r²SCAN with spin–orbit coupling": {"sign": "as of holes", "Hall_density_1e22_per_cm3": 0.919, "Hall_density_per_atom": 0.163, "Hall_mobility_for_each_nm_of_path_cm2_V_s": 3.62}}, "by_band_in_r²SCAN_for_equal_paths": {"about": "The bands near the Fermi level, upwards in energy, but for those with next to no part. Two that a screw axis sticks together on a face of the zone count as one.", "bands": [{"percent_of_the_conductivity": 0.5, "part_of_the_mean_Hall_coefficient_1e-10_m3_C": 0.532}, {"percent_of_the_conductivity": 10.0, "part_of_the_mean_Hall_coefficient_1e-10_m3_C": 2.15}, {"percent_of_the_conductivity": 40.9, "part_of_the_mean_Hall_coefficient_1e-10_m3_C": 3.08}, {"percent_of_the_conductivity": 22.6, "part_of_the_mean_Hall_coefficient_1e-10_m3_C": 0.045}, {"percent_of_the_conductivity": 25.9, "part_of_the_mean_Hall_coefficient_1e-10_m3_C": 0.59}]}, "magnetoresistance": {"about": "The rise of the resistivity in a field, in % and to no finer than 0.001, for equal paths. It depends only on the field times the path. A mean is over fields and currents along x, y and z. These values have no lab check.", "transverse_mean": {"r²SCAN": {"100 T nm": 1.1, "1000 T nm": 31.0}, "PBEsol": {"100 T nm": 1.1, "1000 T nm": 35.0}, "LAK": {"100 T nm": 1.0, "1000 T nm": 30.0}, "HSE06": {"100 T nm": 1.1, "1000 T nm": 29.0}, "r²SCAN with spin–orbit coupling": {"100 T nm": 1.1, "1000 T nm": 35.0}}, "longitudinal_mean": {"r²SCAN": {"100 T nm": 0.4, "1000 T nm": 11.0}, "PBEsol": {"100 T nm": 0.48, "1000 T nm": 13.0}, "LAK": {"100 T nm": 0.39, "1000 T nm": 11.0}, "HSE06": {"100 T nm": 0.46, "1000 T nm": 12.0}, "r²SCAN with spin–orbit coupling": {"100 T nm": 0.47, "1000 T nm": 13.0}}, "in_r²SCAN_at_100_T_nm": {"field along x": {"current along x": 0.59, "current along y": 1.5, "current along z": 0.83}, "field along y": {"current along x": 1.5, "current along y": 0.58, "current along z": 0.82}, "field along z": {"current along x": 0.82, "current along y": 0.82, "current along z": 0.044}}}, "Fermi_surface": {"r²SCAN": {"rho_lambda_1e-16_ohm_m2": {"along a": 28.9, "along c": 9.37, "mean": 17.1}, "mean_speed_1e5_m_s": 3.75, "ballistic_conductance_1e15_S_m2": {"(0001)": 0.631, "(10-10)": 0.304, "(11-20)": 0.296, "(10-11)": 0.559}}, "PBEsol": {"rho_lambda_1e-16_ohm_m2": {"along a": 26.4, "along c": 9.42, "mean": 16.5}, "mean_speed_1e5_m_s": 3.28, "ballistic_conductance_1e15_S_m2": {"(0001)": 0.635, "(10-10)": 0.326, "(11-20)": 0.321, "(10-11)": 0.569}}, "LAK": {"rho_lambda_1e-16_ohm_m2": {"along a": 30.3, "along c": 9.23, "mean": 17.2}, "mean_speed_1e5_m_s": 3.9, "ballistic_conductance_1e15_S_m2": {"(0001)": 0.632, "(10-10)": 0.292, "(11-20)": 0.284, "(10-11)": 0.561}}, "HSE06": {"rho_lambda_1e-16_ohm_m2": {"along a": 33.2, "along c": 8.95, "mean": 17.5}, "mean_speed_1e5_m_s": 4.49, "ballistic_conductance_1e15_S_m2": {"(0001)": 0.64, "(10-10)": 0.272, "(11-20)": 0.264, "(10-11)": 0.566}}, "r²SCAN with spin–orbit coupling": {"rho_lambda_1e-16_ohm_m2": {"along a": 33.5, "along c": 9.99, "mean": 18.8}, "mean_speed_1e5_m_s": 3.2, "ballistic_conductance_1e15_S_m2": {"(0001)": 0.579, "(10-10)": 0.265, "(11-20)": 0.259, "(10-11)": 0.517}}}, "at_0_K": {"Hall_coefficient_1e-10_m3_C": {"r²SCAN": {"equal_mean_free_paths": {"field along a": 5.33, "field along c": 8.18, "mean": 6.28}, "equal_relaxation_times": {"field along a": 5.42, "field along c": 14.5, "mean": 8.45}}}, "largest_change_of_a_component_with_finer_meshes_and_sheets_in_r²SCAN": {"equal_mean_free_paths": {"1e-10_m3_C": 0.043, "percent_of_the_largest_component": 0.5}, "equal_relaxation_times": {"1e-10_m3_C": 0.04, "percent_of_the_largest_component": 0.3}}}, "copper_calculated_likewise": {"Hall_coefficient_at_295_K_1e-10_m3_C": {"with_the_phonons'_scattering": {"r²SCAN": -0.399, "PBEsol": -0.389, "RPBE": -0.477}, "equal_mean_free_paths": {"r²SCAN": -0.357, "PBEsol": -0.358, "LAK": -0.35, "HSE06": -0.375}, "equal_relaxation_times": {"r²SCAN": -0.452, "PBEsol": -0.453, "LAK": -0.444, "HSE06": -0.472}}, "transverse_magnetoresistance_at_100_T_nm_percent": {"r²SCAN": 0.027, "PBEsol": 0.027, "LAK": 0.027, "HSE06": 0.028}}, "structure_in_r²SCAN": {"conventional_cell": {"lengths_A": [6.7994, 6.7994, 3.9869], "angles_deg": [90.0, 90.0, 120.0]}, "primitive_vectors_A": [[6.7994, 0.0, 0.0], [-3.3997, 5.8884, 0.0], [0.0, 0.0, 3.9869]], "fractional_sites": [["Zr", 0.4147, 0.0, 0.0], ["Zr", 0.0, 0.4147, 0.0], ["Zr", 0.5853, 0.5853, 0.0], ["Pt", 0.0, 0.0, 0.0], ["Pt", 0.3333, 0.6667, 0.5], ["Pt", 0.6667, 0.3333, 0.5], ["Al", 0.7525, 0.0, 0.5], ["Al", 0.0, 0.7525, 0.5], ["Al", 0.2475, 0.2475, 0.5]]}, "notes_on_the_results": {"doubts": ["In HSE06 the program warned of a possible lower state, with a gap or unpaired spins, though true metals can get that warning too. None was searched for.", "In r²SCAN its ρλ differs 3.1-fold between directions, so a polycrystal's Hall coefficient can lie far from this mean."]}, "run_times": ["r²SCAN relaxation of the crystal, with a search for lower electronic states, in our DFT code (9 atoms): 185 s on 32 vCPUs (Intel Xeon).", "r²SCAN Fermi sheets at 295 K, with their orbits in a magnetic field, in our DFT code (9 atoms): 518 s on 16 vCPUs (Intel Xeon).", "r²SCAN Fermi sheets at 0 K, with their orbits in a magnetic field, in our DFT code, 2 runs (9 atoms): 39 to 92 s each on 16 vCPUs (Intel Xeon).", "PBEsol Fermi sheets at 295 K, with their orbits in a magnetic field, in our DFT code (9 atoms): 111 s on 16 vCPUs (AMD EPYC 9R45).", "LAK Fermi sheets at 295 K, with their orbits in a magnetic field, in our DFT code (9 atoms): 170 s on 16 vCPUs (AMD EPYC).", "HSE06 Fermi sheets at 295 K, with their orbits in a magnetic field, in our DFT code (9 atoms): 326 s on 16 vCPUs (Intel Xeon).", "r²SCAN with spin–orbit coupling Fermi sheets at 295 K, with their orbits in a magnetic field, in our DFT code, in which at least one calculation stopped for want of memory: 153 s on 16 vCPUs (Intel Xeon).", "r²SCAN with spin–orbit coupling Fermi sheets at 295 K, with their orbits in a magnetic field, in our DFT code (9 atoms): 86 s on 16 vCPUs (Intel Xeon).", "r²SCAN with spin–orbit coupling Fermi sheets at 295 K, for the sum over their triangles, in our DFT code (9 atoms): 60 s on 16 vCPUs (AMD EPYC)."]}